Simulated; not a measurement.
{"material": "amorphous Ge₄₈Si₁₂Se₄₀", "family": "infrared chalcogenide glasses", "design": {"base": "Ge", "second": "Se", "second_percent": 40, "third": "Si", "third_percent": 12, "fourth": null, "fourth_percent": 0}, "nominal_atomic_percent": {"Ge": 48.0, "Se": 40.0, "Si": 12.0}, "method": "One cell of this glass, which learned potentials quenched from the melt and DFT then relaxed. One cell's values scatter about the glass's. The melts were cooled under a load, which was chosen to bring six trial glasses near their measured densities. So fast a quench leaves more disorder than a real glass has, and the composition may really crystallise or unmix. VASP then calculated the cells in r²SCAN+rVV10 at one k-point, without spin. A learned potential proposes how the ions follow a strain or a field, and directions in which it slides are pinned. That can leave one cell's modulus a fifth too high. The moduli are Voigt's averages, an upper bound. Neighbours are counted within 0.4 Å of the sum of their covalent radii but not across four-membered rings, and their means are over the atoms. The mean bond length averages each kind of bond's median. The formation energy is from the elements' crystals and molecules, with no correction. The electrons' responses are plain r²SCAN's. The spectrum is of independent electrons on a finer mesh, with the empty bands raised by HSE06's shift. Tauc's line is fitted where α is 100,000 to 400,000 per cm. The index is at 1550 nm, from that spectrum alone. The index leaves out the defects' absorption, below the Tauc gap or under 0.25 eV in r²SCAN. A nearly gapless cell's index can be a fifth from the others'.", "check_against_measurements": {"summary": "Against measurements on chalcogenide films and glasses, this method's mean error, and its root-mean-square error in a change, were: density 3% low and 4% (32 cases, and 1 with no value); Young's modulus 14% low and 20% (32 cases); index 7% high and 11% (18 cases); dielectric constant κ 4% high and 24% (8 cases, and 2 with no value); Tauc gap 22% low and 29% (27 cases). Over amorphous materials of all sorts, they were 1% high and 2% for 50 bond lengths, and 1% high and 13% for 53 coordination numbers. Between like materials the Tauc gap did no better than predicting no change. There were too few cases to judge dielectric constant κ. No formation energy or thermal conductivity was compared.", "properties": {"density": {"bar": "met", "least_change_taken_as_resolved": "10%"}, "Young's modulus": {"bar": "missed, with an error in a change of 20%, against a bar of 13% and 44% for predicting no change", "least_change_taken_as_resolved": "22%"}, "refractive index": {"bar": "missed, with an error in a change of 11%, against a bar of 3.5% and 22% for predicting no change", "least_change_taken_as_resolved": "13%"}, "mean bond length": {"bar": "missed, with an error in a change of 2.7% among films, against a bar of 2% and 22% for predicting no change", "least_change_taken_as_resolved": "4%"}, "mean coordination number": {"bar": "missed, with an error in a change of 13% (15% among films), against a bar of 10% and 69% for predicting no change", "least_change_taken_as_resolved": "17%"}}, "failed": {"Tauc gap, between like materials": "an error in a change of 29%, against a bar of 9% and 24% for predicting no change"}}, "atoms_in_the_cell": {"Ge": 48, "Se": 40, "Si": 12}, "density_g_per_cm3": 4.621, "youngs_modulus_gpa": 41.459, "mean_coordination": 3.22, "mean_bond_length_angstrom": 2.472, "formation_energy_ev_per_atom": -0.069, "bulk_modulus_gpa": 27.118, "shear_modulus_gpa": 16.648, "failures": [], "structure_from_the_learned_potential": {"cubic_cell_side_angstrom": 13.681, "positions_angstrom": {"Ge": [[6.06, 10.258, 0.516], [5.62, 3.587, 6.064], [9.188, 11.565, 9.592], [5.357, 2.557, 2.203], [12.581, 10.045, 11.35], [8.967, 4.041, 4.15], [1.002, 0.105, 7.833], [9.373, 11.564, 13.358], [10.804, 9.537, 13.078], [11.82, 12.478, 4.141], [4.383, 9.178, 6.934], [8.15, 1.171, 8.781], [7.418, 7.916, 8.441], [10.118, 0.196, 9.886], [12.064, 0.249, 8.26], [1.922, 11.867, 11.375], [5.507, 5.113, 1.824], [6.882, 9.151, 6.301], [7.791, 3.382, 12.605], [13.554, 4.241, 0.245], [7.72, 11.191, 11.541], [0.498, 8.596, 9.909], [6.793, 4.417, 10.292], [10.9, 3.514, 2.638], [5.802, 0.566, 9.122], [0.151, 6.067, 4.51], [1.91, 2.723, 6.728], [6.936, 12.326, 5.641], [3.946, 1.67, 5.82], [1.312, 0.876, 2.296], [4.898, 2.748, 9.901], [3.299, 7.395, 2.232], [8.684, 0.253, 6.529], [4.02, 10.986, 10.335], [0.371, 2.573, 10.507], [2.54, 11.514, 1.915], [5.369, 6.98, 3.684], [7.347, 8.827, 10.878], [1.994, 5.141, 6.051], [4.96, 13.347, 6.959], [9.156, 9.943, 2.643], [9.005, 12.368, 2.077], [10.72, 13.366, 12.266], [5.753, 12.564, 10.944], [1.896, 11.055, 5.074], [3.744, 11.343, 7.931], [2.449, 3.275, 9.151], [9.807, 2.172, 5.542]], "Se": [[9.468, 6.639, 8.404], [5.838, 6.081, 8.332], [1.979, 0.468, 10.084], [12.058, 6.737, 6.008], [9.77, 9.399, 4.934], [1.043, 3.452, 2.307], [6.94, 2.554, 4.121], [10.24, 3.988, 12.192], [10.833, 12.566, 6.569], [12.772, 12.408, 11.411], [7.377, 11.168, 7.849], [11.035, 9.891, 9.301], [1.3, 11.302, 7.623], [3.989, 5.02, 4.71], [7.624, 5.005, 0.743], [3.646, 5.751, 0.476], [9.336, 7.77, 11.987], [13.618, 6.629, 0.517], [8.356, 6.102, 5.148], [2.02, 7.992, 11.753], [1.504, 3.669, 12.358], [3.642, 9.513, 0.935], [3.671, 1.118, 3.392], [13.213, 10.234, 4.719], [6.495, 12.424, 2.243], [0.251, 11.02, 1.037], [12.054, 1.007, 0.182], [2.767, 8.756, 5.233], [4.594, 2.401, 12.296], [11.796, 2.51, 7.064], [2.827, 13.037, 13.446], [12.539, 6.715, 10.476], [10.71, 6.691, 2.41], [2.179, 6.013, 8.377], [10.532, 1.271, 3.447], [8.417, 3.508, 8.657], [7.287, 8.61, 1.845], [8.315, 1.236, 0.117], [0.258, 0.238, 4.6], [5.617, 7.722, 12.082]], "Si": [[10.596, 7.705, 10.014], [3.944, 8.571, 10.705], [13.274, 9.429, 2.525], [4.007, 7.467, 8.596], [11.103, 8.871, 1.716], [11.358, 3.178, 0.249], [4.917, 0.189, 12.79], [13.026, 3.919, 3.832], [13.535, 2.337, 5.531], [6.279, 0.651, 0.933], [0.835, 7.389, 2.518], [10.3, 7.213, 4.598]]}}, "structure_relaxed_by_dft": {"cubic_cell_side_angstrom": 13.588, "positions_angstrom": {"Ge": [[6.127, 10.113, 0.489], [5.5, 3.38, 6.063], [9.232, 11.503, 9.488], [5.226, 2.372, 2.325], [12.548, 9.946, 11.363], [8.445, 4.234, 3.664], [1.068, 0.088, 7.737], [9.277, 11.455, 13.353], [10.726, 9.457, 13.035], [11.495, 12.782, 3.958], [4.462, 9.135, 6.863], [8.043, 1.166, 8.767], [7.448, 7.843, 8.382], [10.047, 0.287, 9.863], [11.994, 0.406, 8.192], [1.889, 11.753, 11.183], [5.506, 4.941, 1.898], [6.99, 9.105, 6.245], [7.781, 3.264, 12.46], [13.516, 4.16, 0.245], [7.764, 11.11, 11.429], [0.604, 8.506, 9.908], [6.684, 4.493, 10.254], [10.797, 3.669, 2.651], [5.697, 0.591, 9.144], [0.183, 6.075, 4.42], [1.767, 2.765, 6.63], [6.901, 12.37, 5.656], [3.745, 1.585, 5.825], [1.176, 0.818, 2.319], [4.796, 2.789, 9.906], [3.368, 7.324, 2.142], [8.617, 0.425, 6.477], [4.049, 10.829, 10.315], [0.309, 2.505, 10.352], [2.5, 11.345, 1.807], [5.374, 6.949, 3.746], [7.388, 8.723, 10.811], [1.985, 5.149, 5.95], [4.875, 13.25, 6.989], [9.111, 9.888, 2.728], [8.862, 12.287, 2.148], [10.647, 13.232, 12.232], [5.742, 12.459, 10.92], [2.051, 11.059, 4.98], [3.738, 11.219, 7.925], [2.381, 3.298, 9.019], [9.447, 2.552, 5.518]], "Se": [[9.49, 6.553, 8.344], [5.851, 5.992, 8.153], [2.01, 0.471, 10.002], [12.086, 6.735, 6.014], [9.862, 9.47, 4.993], [1.186, 3.403, 2.286], [6.638, 2.053, 4.235], [10.254, 3.782, 12.056], [10.733, 12.646, 6.476], [12.665, 12.326, 11.263], [7.392, 11.13, 7.854], [11.09, 9.798, 9.222], [1.304, 11.172, 7.58], [3.968, 4.896, 4.645], [7.627, 4.873, 0.738], [3.696, 5.596, 0.464], [9.365, 7.664, 11.926], [13.531, 6.559, 0.478], [8.303, 6.231, 5.223], [2.124, 7.756, 11.697], [1.386, 3.866, 12.032], [3.69, 9.414, 0.78], [3.504, 0.879, 3.43], [13.276, 10.312, 4.553], [6.325, 12.197, 2.214], [0.262, 10.846, 0.806], [12.033, 0.926, 0.222], [2.878, 8.71, 5.116], [4.455, 2.369, 12.307], [11.57, 2.67, 7.059], [2.706, 12.902, 13.326], [12.562, 6.586, 10.321], [10.654, 6.696, 2.468], [2.193, 5.973, 8.319], [10.233, 1.426, 3.494], [8.27, 3.511, 8.616], [7.207, 8.508, 2.018], [8.205, 1.139, 0.16], [0.087, 0.324, 4.645], [5.676, 7.577, 12.032]], "Si": [[10.631, 7.624, 9.928], [4.026, 8.423, 10.646], [13.268, 9.401, 2.465], [4.057, 7.402, 8.496], [11.07, 8.847, 1.767], [11.334, 3.117, 0.323], [4.801, 0.153, 12.727], [12.967, 3.935, 3.713], [13.269, 2.445, 5.506], [6.151, 0.556, 0.956], [0.892, 7.35, 2.435], [10.252, 7.231, 4.681]]}}, "run_times": ["melt and quench on a learned NEP in LAMMPS, and an anneal on PET-MAD-S 1.6, 6 runs (100 atoms): 1,305 to 1,998 s each on 4 vCPUs (AMD EPYC).", "r²SCAN+rVV10 relaxation in VASP, 6 runs (100 atoms): 368 to 633 s each on 16 vCPUs (Intel Xeon).", "r²SCAN response to a field in VASP, 4 runs (100 atoms): 1,349 to 2,569 s each on 16 vCPUs (AMD EPYC, Intel Xeon).", "r²SCAN+rVV10 force constants in VASP, 4 runs (100 atoms): 333 to 615 s each on 16 vCPUs (AMD EPYC, Intel Xeon).", "r²SCAN+rVV10 elastic constants in VASP, 6 runs (100 atoms): 548 to 1,090 s each on 16 vCPUs (AMD EPYC, Intel Xeon).", "HSE06 levels in VASP, 4 runs (100 atoms): 112 to 177 s each on 16 vCPUs (AMD EPYC, Intel Xeon).", "r²SCAN optical spectrum in VASP, 4 runs (100 atoms): 319 to 616 s each on 16 vCPUs (AMD EPYC, Intel Xeon)."]}